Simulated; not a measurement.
{"formula": "CaMg(SO4)2", "space_group": "P-3m1", "property": "band gap", "method": {"name": "HSE06, without phonons or spin–orbit coupling, but for the values that name the coupling", "program": "dft"}, "structure": {"cell": {"a": 5.087, "c": 6.614}, "sites": [["Ca", "1a", 0, 0, 0], ["Mg", "1b", 0, 0, 0.5], ["S", "2d", "1/3", "2/3", 0.2237], ["O", "2d", "1/3", "2/3", 0.0021], ["O", "6i", 0.1749, 0.8251, 0.2967]], "relaxed_in": "r²SCAN", "starting_structure": "a calculated one from the Alexandria database"}, "values": {"band_gap_eV": 7.81, "gap_type": "direct", "valence_top_at": "Γ", "conduction_bottom_at": "Γ", "least_direct_gap_eV": 7.81, "band_gap_with_spin_orbit_eV": 7.81}, "ground_state": {"method": "r²SCAN", "program": "dft", "energy_above_hull_meV_per_atom": 35, "band_gap_eV": 6.57, "magnetic_order": "none"}, "notes_on_the_results": {"notes": ["Spin–orbit coupling doesn't change the gap in r²SCAN on this structure, and so is taken not to change HSE06's."], "on_the_method": {"known_error": "In our tests on 19 crystals other than halides to which it gave over 6 eV, HSE06 missed the measured gap, mostly an edge of absorption, by 0.65 eV on average, and was usually too narrow."}}, "run_times": {"this_property": ["HSE06 single point with band energies (12 atoms, 36 k-points, bands at 2 k-points): 15 s on 16 vCPUs (AMD EPYC).", "r²SCAN+SOC single point with band energies (12 atoms, 72 k-points, with a search for the band edges over many further k-points): 6 s on 16 vCPUs (AMD EPYC).", "Together these used 5.6 vCPU-minutes.", "Of these, the runs added for a study of the band edges with spin–orbit coupling (methods run: r²SCAN+SOC) used 96 vCPU-seconds.", "A calculation may also rest on runs that weren't added for it."]}}